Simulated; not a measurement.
{"formula": "RbCl", "space_group": "Fm-3m", "property": "the optical frequencies, with the atoms that move in each", "method": {"name": "lattice dynamics at Γ, starting from the crystal as relaxed in vdW-DF3-opt2", "program": "VASP 6.6.1", "run_in": "vdW-DF3-opt2", "as_run": ["VASP calculated the vibrations at Γ from displacements in vdW-DF3-opt2, for the relaxed crystal."], "in_general": "The harmonic frequencies at the zone centre of the primitive cell are calculated in the ground state's own method and magnetic order, for a metal or an insulator. They leave out the longitudinal shift, anharmonicity and the rest of the zone, so they can't show that a crystal is stable. Against 15 or more crystals' measurements, r²SCAN's and HSE06's highest frequency was typically 2 or 3% off, more if soft. Our DFT code gives the force constants, or VASP the forces on displaced atoms, from which our own scripts take them. The scripts impose the crystal's symmetry and the acoustic sum rule, and find the modes."}, "notes": ["VASP calculated the vibrations at Γ from displacements in vdW-DF3-opt2, for the relaxed crystal."], "structure": {"cell": {"a": 6.535}, "sites": [["Rb", "4a", 0, 0, 0], ["Cl", "4b", 0.5, 0.5, 0.5]], "relaxed_in": "vdW-DF3-opt2", "starting_structure": "a measured one from the Crystallography Open Database"}, "values": {"lowest_optical_vibration_at_Γ_in_cm⁻¹": 125, "highest_vibration_at_Γ_without_the_longitudinal_shift_in_cm⁻¹": 125}, "notes_on_the_results": {"notes": ["Optical vibrations at Γ in cm⁻¹: 125 (×3). Its kinetic energy is 71% Cl and 29% Rb. In a polar crystal these are the transverse frequencies.", "Each element's frequency in cm⁻¹, if one of its atoms moved in every primitive cell, all in step, with the other atoms held, as a root mean square over sites and directions: Rb 68 and Cl 105. The root mean square of all the frequencies at Γ, with the three acoustic ones as zero, is 88 cm⁻¹."]}, "run_times": {"this_calculation": ["VASP, vdW-DF3-opt2 forces in one displaced cell for Γ phonons, 2 runs (2 atoms, 5×5×5 k-mesh): 31 to 36 s each on 16 vCPUs."]}}